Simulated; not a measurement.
{"formula": "Mn3SnO8", "space_group": "P2", "property": "effective masses", "method": {"name": "r²SCAN+U without spin–orbit coupling or phonons, as the bare bands' conductivity masses, averaged over each edge's carriers at 300 K", "program": "The DFT code and BoltzTraP2 26.3.1"}, "notes": ["A carrier's mass is the harmonic mean over directions.", "The distance to the next band is the least at one k-point, among the states within 0.1 eV of the edge.", "The masses are averaged over magnetic domains.", "The moments are held in their order, which a real crystal may have lost at 300 K. Another order, even of nearly the same energy, can halve or double a heavy mass.", "These masses can depend strongly on the U, and with the same U two codes differed by a quarter in one of our tests. Real carriers in such a crystal may hop as small polarons, which are left out.", "The remaining notes are on the crystal's structure and ground state.", "In our tests on oxides, the gap in r²SCAN with a U missed measured ones by 0.5 eV on average, and was about as often too wide as too narrow.", "r²SCAN+U can choose the wrong magnetic order, or give one to a crystal that really has none."], "caution": "Some of these results are doubtful; see the notes after them.", "structure": {"cell": {"a": 4.418, "b": 5.418, "c": 4.922, "beta": 91.23}, "sites": [["Mn", "1a", 0, 0, 0], ["Mn", "1b", 0, 0.7101, 0.5], ["Mn", "1c", 0.5, 0.5132, 0], ["Sn", "1d", 0.5, 0.1996, 0.5], ["O", "2e", 0.2144, 0.9637, 0.6804], ["O", "2e", 0.2388, 0.7527, 0.1767], ["O", "2e", 0.2601, 0.2527, 0.1504], ["O", "2e", 0.2636, 0.487, 0.6776]], "relaxed_in": "r²SCAN+U (U = 1.7 eV on Mn)", "starting_structure": "a calculated one from the Alexandria database"}, "values": {"electron_mass_mₑ": 1.6, "electron_masses_by_direction_mₑ": {"along b": 1.0, "at 22° from a": 1.5, "at 19° from [101]": 4.1}, "electron_density_of_states_mass_mₑ": 1.8, "effective_density_of_conduction_states_at_300_K_per_cm3": 5.9e+19, "distance_to_the_next_conduction_band_of_its_spin_eV": 0.63, "hole_mass_mₑ": 3.9, "hole_masses_by_direction_mₑ": {"along a": 1.8, "along c": 8.1, "along b": 10}, "hole_density_of_states_mass_mₑ": 5.7, "effective_density_of_valence_states_at_300_K_per_cm3": 3.4e+20, "distance_to_the_next_valence_band_of_its_spin_eV": 0.05}, "ground_state": {"method": "r²SCAN+U", "program": "dft", "energy_above_hull_meV_per_atom": 59, "magnetic_order": "antiferromagnetic"}, "notes_on_the_results": {"notes": ["The gap of these bands, 1.14 eV, is well under HSE06's, 2.22, but HSE06 can overstate the gaps of such compounds, so either may be the nearer.", "The magnetic cell is twice as large as the crystal's primitive cell. That folds the bands, so the next band can be the same one, brought from another wavevector."], "on_the_method": {"known_error": "We have no test on magnets or on bands as narrow as its holes', whose masses depend strongly on the functional and the U, and whose real carriers often hop as small polarons."}}, "run_times": {"this_property": ["r²SCAN+U single point with band energies, 5 runs (24 atoms, 168 k-points, spin-polarised): from 79 s (bands at 128 k-points) to 2.4 min (bands at 320 k-points) on 16 vCPUs (AMD EPYC), summing to 8.9 min.", "BoltzTraP2, band interpolation and Boltzmann transport (24 atoms, 16 bands, 649 irreducible k-points): 20 s on 4 vCPUs (AMD EPYC).", "Together these used 2.4 vCPU-hours."]}}